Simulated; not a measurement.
{"material": "amorphous SiO₂/largely crystalline HfO₂ with an oxide layer of 50% Ac and 50% Sn", "family": "dipole layers between amorphous silica and largely crystalline hafnia", "design": {"dopant": "Ac", "codopant": "Sn", "share": 50}, "added_cations_1e14_per_cm2": {"Ac": 3.63, "Sn": 3.63}, "method": "Learned potentials made this structure. NEP89 quenched the two films, and PET-MAD relaxed them, and then, with every mass set to 25 u, melted the middle of the stack at 5000 K, held it at 3200 K for 4.5 ps, cooled it to 1400 K in 9 ps and then to 100 K, and relaxed it. r²SCAN at 500 eV (PAW, Γ point, dipole correction) then relaxed it for up to 12 steps, towards 0.12 eV/Å. Atoms tagged 0 stayed where the potentials put them, and those tagged 2 moved as one body. The undoped stacks' and crystalline oxides' values were calculated beforehand in the DFT code, with the same PAW files. A threshold shift is the vacuum step of a blank, which is the same stack with a layer of HfO₂, less this stack's.", "check_against_measurements": "This method missed its check: for six elements, differences between mean shifts were 0.32 V off, where 0.25 was allowed and predicting no change gives 0.44. That supports a large change's direction, and not its size. The other quantities are unchecked. No measured shift was compared for Ac. No measured shift was compared for Sn.", "limits": "There is no silicon channel, gate metal or fixed charge, and the layer was put at the interface by hand. The potentials have no explicit long-range electrostatics. PET-MAD's energies favour large dipoles more than r²SCAN's do, so it probably exaggerates differences between layers. The slab's free faces can set its gap. The melt's height is fixed by an assumed volume for each oxide, which the added thickness mostly repeats.", "note": "This is one small glass. Its step scatters from glass to glass by 0.6 to 1.2 V, depending on the layer, so only the mean of many is a prediction. A state's shares are as the DFT code divides it among the atoms, and another division would give other shares.", "zero_of_the_shifts": "The blank only adds HfO₂ to HfO₂, which should shift nothing, yet its vacuum step lies 0.26 ± 0.05 V from that of the stack with no layer, for an unknown cause. So the zero of these shifts is unsure by about that much, and those from the blank were mostly more negative than the measured ones.", "threshold_shift_of_all_cells_V": {"mean": -0.503, "standard_error": 0.077, "cells": 111, "mean_from_the_stack_with_no_layer": -0.244}, "r2SCAN": {"vacuum_step_hafnia_less_silica_eV": -0.743, "slab_gap_eV": 1.694, "highest_filled_state_shares": {"Si": 0.0, "O": 0.95, "Hf": 0.05, "Sn": 0.0, "Ac": 0.0}, "lowest_empty_state_shares": {"Si": 0.01, "O": 0.55, "Hf": 0.01, "Sn": 0.42, "Ac": 0.01}, "threshold_shift_V": -0.737, "largest_force_left_eV_per_angstrom": 0.895, "dopants": {"Ac": {"effective_coordination_number": 5.64, "oxygen_bond_angstrom": 2.564, "share_of_its_oxygens_on_Si": 0.15, "share_of_its_oxygens_on_Hf": 0.55}, "Sn": {"effective_coordination_number": 4.6, "oxygen_bond_angstrom": 2.007, "share_of_its_oxygens_on_Si": 0.31, "share_of_its_oxygens_on_Hf": 0.38}}, "Si_O_Si_bridges": 45, "oxygens_on_one_Si": 6, "O_O_bonds": 0}, "structure_from_the_learned_potentials": {"cell_angstrom": [10.5, 10.5, 30.0], "elements": "Si O Si O O O O O O Si O O Si O O O Si O O O Si O O O Si O O O O O Si O Si Si Si Si Si Si O O O O O Si Si O O O Si O O Si O Si Si O O Si O Si O O O O Si O O O O O Si O O Hf O O O O O O O O Hf Hf O Hf O O Hf O O O O O O O O O Hf Hf Hf Hf Hf Hf Hf O Hf O O O O O Hf Hf Hf Hf O O O Hf O O O Hf O O O Hf O O O O O Hf Hf O O O O Hf O Hf O O Sn Sn Sn O O Ac O Ac O O O Ac O O O Sn O O O O O Ac", "tags": "0010100110000100011111110000010100001110001101101101011001100100011011102112212211121121212121122212121112211112112122112222112222121221121212211111111111111111111111", "positions_angstrom": [[4.132, 8.754, 6.046], [2.688, 8.373, 5.344], [9.594, 9.468, 12.205], [7.721, 10.191, 6.407], [5.638, 8.567, 11.203], [3.812, 10.216, 6.654], [1.936, 1.716, 6.164], [4.112, 2.628, 10.327], [2.927, 8.576, 11.836], [5.612, 3.394, 6.758], [0.353, 2.418, 8.254], [10.269, 0.332, 6.76], [8.254, 7.881, 8.581], [9.387, 2.808, 10.453], [8.756, 3.938, 8.016], [3.432, 5.638, 8.464], [9.342, 2.672, 8.847], [1.935, 1.341, 10.854], [4.385, 5.743, 12.925], [6.577, 2.509, 10.801], [4.18, 1.74, 14.205], [5.469, 4.864, 10.629], [8.164, 2.038, 12.764], [1.646, 6.649, 10.405], [0.407, 1.832, 6.716], [3.043, 1.366, 8.433], [9.001, 9.326, 8.564], [4.945, 4.82, 6.334], [0.233, 7.231, 5.665], [0.242, 8.469, 11.629], [9.237, 6.753, 6.104], [3.715, 7.934, 9.521], [8.638, 3.799, 6.389], [2.546, 6.866, 9.089], [3.883, 5.871, 6.909], [1.753, 7.31, 6.191], [1.603, 7.611, 11.763], [6.639, 2.511, 12.443], [4.124, 10.444, 10.36], [9.83, 2.774, 5.888], [2.514, 5.866, 6.014], [5.71, 3.415, 8.362], [0.247, 2.168, 12.674], [1.82, 2.193, 12.238], [7.04, 8.724, 6.188], [6.444, 4.038, 12.949], [8.712, 5.512, 18.701], [8.46, 1.379, 8.369], [5.478, 3.381, 9.962], [9.504, 0.296, 11.253], [4.424, 7.41, 6.934], [7.066, 7.831, 11.395], [5.634, 8.903, 5.384], [5.744, 5.285, 12.193], [9.445, 1.828, 11.767], [9.16, 6.843, 7.727], [8.917, 5.226, 5.676], [3.303, 1.281, 9.999], [7.819, 7.372, 10.024], [3.354, 1.25, 6.865], [6.888, 8.104, 7.709], [8.112, 8.774, 12.161], [7.098, 3.296, 6.092], [4.581, 2.198, 6.354], [8.854, 0.055, 7.52], [2.794, 1.516, 13.333], [4.307, 0.541, 15.264], [1.863, 7.658, 7.811], [6.798, 6.501, 12.257], [9.637, 8.852, 16.176], [4.114, 8.878, 10.751], [8.114, 7.74, 5.441], [9.166, 1.546, 24.602], [6.788, 1.519, 19.419], [6.595, 8.231, 17.094], [6.357, 1.544, 24.652], [9.167, 5.049, 24.599], [1.692, 5.054, 17.281], [1.427, 3.295, 22.84], [3.922, 8.545, 24.603], [3.544, 6.908, 15.809], [8.019, 4.983, 21.005], [1.629, 8.544, 19.342], [10.461, 10.293, 24.228], [8.099, 3.025, 18.976], [4.192, 3.264, 20.524], [3.917, 1.551, 24.598], [2.843, 5.049, 20.972], [7.794, 1.546, 23.129], [5.549, 10.377, 18.78], [3.958, 6.794, 22.643], [0.352, 3.349, 18.918], [9.172, 8.547, 24.602], [0.104, 8.555, 20.73], [2.824, 8.574, 21.001], [3.914, 5.049, 24.603], [6.356, 5.044, 24.653], [3.952, 3.302, 22.643], [6.84, 4.789, 19.206], [5.211, 6.795, 24.229], [6.86, 8.732, 19.199], [2.545, 5.047, 23.127], [9.446, 3.353, 20.495], [9.4, 6.793, 20.306], [4.432, 6.787, 20.559], [6.677, 3.296, 22.839], [10.464, 6.796, 24.224], [9.449, 1.111, 16.042], [0.056, 1.552, 20.661], [8.028, 1.544, 21.055], [0.332, 10.265, 18.909], [9.203, 3.294, 22.645], [1.579, 5.088, 19.316], [1.58, 1.616, 19.246], [7.794, 5.046, 23.128], [4.195, 10.317, 20.535], [9.206, 10.294, 22.645], [1.107, 5.046, 24.65], [5.337, 1.522, 20.837], [9.443, 10.266, 20.527], [1.106, 1.544, 24.656], [6.363, 8.547, 24.654], [6.68, 10.295, 22.837], [5.206, 3.296, 24.227], [5.333, 8.658, 20.686], [8.084, 10.481, 19.034], [6.682, 6.797, 22.842], [5.214, 10.294, 24.227], [1.43, 10.296, 22.84], [3.956, 10.292, 22.646], [0.08, 5.084, 20.742], [9.206, 6.797, 22.642], [1.409, 4.533, 14.803], [2.549, 8.547, 23.129], [2.543, 1.546, 23.129], [2.792, 1.564, 20.977], [2.888, 3.304, 18.986], [1.433, 6.797, 22.835], [0.573, 6.853, 18.949], [10.457, 3.294, 24.229], [8.038, 8.575, 20.99], [7.798, 8.546, 23.13], [1.113, 8.544, 24.652], [1.782, 8.921, 17.08], [2.672, 4.932, 13.399], [8.29, 10.108, 15.076], [0.298, 10.345, 16.868], [2.887, 10.326, 19.021], [3.172, 6.879, 18.99], [10.42, 3.476, 16.408], [5.499, 1.634, 13.174], [4.302, 9.158, 16.651], [5.55, 3.149, 18.844], [9.878, 9.863, 13.719], [9.343, 5.852, 15.95], [4.131, 4.805, 16.672], [2.226, 3.729, 11.949], [5.332, 4.918, 20.692], [1.586, 6.676, 13.084], [8.02, 6.712, 17.127], [1.404, 1.514, 17.16], [6.516, 5.27, 17.169], [4.056, 3.295, 14.748], [6.143, 6.774, 19.336], [8.664, 7.915, 18.67], [0.994, 6.967, 15.755]]}, "structure_after_r2SCAN": {"cell_angstrom": [10.5, 10.5, 30.0], "elements": "Si O Si O O O O O O Si O O Si O O O Si O O O Si O O O Si O O O O O Si O Si Si Si Si Si Si O O O O O Si Si O O O Si O O Si O Si Si O O Si O Si O O O O Si O O O O O Si O O Hf O O O O O O O O Hf Hf O Hf O O Hf O O O O O O O O O Hf Hf Hf Hf Hf Hf Hf O Hf O O O O O Hf Hf Hf Hf O O O Hf O O O Hf O O O Hf O O O O O Hf Hf O O O O Hf O Hf O O Sn Sn Sn O O Ac O Ac O O O Ac O O O Sn O O O O O Ac", "tags": "0010100110000100011111110000010100001110001101101101011001100100011011102112212211121121212121122212121112211112112122112222112222121221121212211111111111111111111111", "positions_angstrom": [[4.132, 8.754, 6.046], [2.688, 8.373, 5.344], [9.539, 9.458, 12.272], [7.721, 10.191, 6.407], [5.614, 8.506, 11.233], [3.812, 10.216, 6.654], [1.936, 1.716, 6.164], [4.13, 2.663, 10.338], [2.893, 8.662, 11.81], [5.612, 3.394, 6.758], [0.353, 2.418, 8.254], [10.269, 0.332, 6.76], [8.254, 7.881, 8.581], [9.425, 2.771, 10.458], [8.756, 3.938, 8.016], [3.432, 5.638, 8.464], [9.342, 2.672, 8.847], [2.02, 1.351, 10.921], [4.547, 5.818, 12.894], [6.617, 2.493, 10.743], [4.282, 1.902, 14.186], [5.557, 4.871, 10.616], [8.19, 1.949, 12.714], [1.606, 6.719, 10.394], [0.407, 1.832, 6.716], [3.043, 1.366, 8.433], [9.001, 9.326, 8.564], [4.945, 4.82, 6.334], [0.233, 7.231, 5.665], [0.229, 8.41, 11.925], [9.237, 6.753, 6.104], [3.718, 7.928, 9.528], [8.638, 3.799, 6.389], [2.546, 6.866, 9.089], [3.883, 5.871, 6.909], [1.753, 7.31, 6.191], [1.636, 7.6, 11.796], [6.698, 2.489, 12.375], [4.181, 10.455, 10.334], [9.83, 2.774, 5.888], [2.514, 5.866, 6.014], [5.71, 3.415, 8.362], [0.284, 2.096, 12.698], [1.865, 2.177, 12.314], [7.04, 8.724, 6.188], [6.584, 4.023, 12.894], [9.514, 6.331, 18.71], [8.46, 1.379, 8.369], [5.508, 3.391, 9.951], [9.599, 0.237, 11.271], [4.424, 7.41, 6.934], [7.075, 7.836, 11.4], [5.634, 8.903, 5.384], [5.878, 5.291, 12.168], [9.504, 1.779, 11.755], [9.16, 6.843, 7.727], [8.917, 5.226, 5.676], [3.346, 1.298, 9.999], [7.839, 7.401, 10.035], [3.354, 1.25, 6.865], [6.888, 8.104, 7.709], [8.057, 8.831, 12.184], [7.098, 3.296, 6.092], [4.581, 2.198, 6.354], [8.854, 0.055, 7.52], [2.829, 1.527, 13.461], [4.551, 0.91, 15.401], [1.863, 7.658, 7.811], [6.956, 6.482, 12.256], [10.752, 9.58, 16.298], [4.117, 8.891, 10.74], [8.114, 7.74, 5.441], [9.881, 2.547, 24.717], [7.501, 2.462, 19.524], [7.759, 9.327, 16.514], [7.072, 2.544, 24.767], [9.882, 6.049, 24.714], [2.294, 6.027, 17.47], [2.142, 4.295, 22.955], [4.637, 9.545, 24.718], [4.284, 7.466, 15.999], [8.704, 6.001, 21.04], [2.344, 9.501, 19.478], [11.176, 11.294, 24.344], [8.81, 3.962, 19.022], [4.918, 4.262, 20.633], [4.632, 2.552, 24.713], [3.578, 6.06, 21.056], [8.509, 2.546, 23.244], [6.281, 11.249, 18.936], [4.673, 7.794, 22.758], [1.067, 4.31, 19.132], [9.888, 9.547, 24.717], [0.792, 9.541, 20.864], [3.549, 9.563, 21.12], [4.629, 6.049, 24.718], [7.071, 6.045, 24.768], [4.667, 4.302, 22.758], [7.526, 5.762, 19.216], [5.926, 7.796, 24.344], [7.585, 9.694, 19.497], [3.261, 6.047, 23.242], [10.11, 4.325, 20.632], [10.14, 7.752, 20.464], [5.104, 7.798, 20.653], [7.392, 4.296, 22.954], [11.179, 7.796, 24.339], [9.994, 1.654, 16.165], [0.78, 2.505, 20.792], [8.742, 2.564, 21.146], [1.033, 11.208, 19.0], [9.918, 4.294, 22.76], [2.242, 6.051, 19.482], [2.291, 2.562, 19.401], [8.509, 6.046, 23.243], [4.903, 11.287, 20.667], [9.921, 11.294, 22.76], [1.822, 6.046, 24.765], [6.048, 2.51, 20.92], [10.187, 11.261, 20.662], [1.822, 2.545, 24.771], [7.078, 9.547, 24.769], [7.395, 11.295, 22.952], [5.921, 4.296, 24.342], [6.069, 9.612, 20.919], [8.806, 11.414, 19.178], [7.397, 7.797, 22.957], [5.929, 11.294, 24.342], [2.145, 11.296, 22.955], [4.672, 11.292, 22.761], [0.766, 6.044, 20.92], [9.922, 7.797, 22.757], [2.103, 5.099, 15.224], [3.264, 9.547, 23.244], [3.258, 2.546, 23.244], [3.52, 2.585, 21.087], [3.61, 4.275, 19.07], [2.148, 7.798, 22.95], [1.267, 7.809, 19.17], [11.172, 4.294, 24.344], [8.762, 9.541, 21.117], [8.514, 9.546, 23.245], [1.828, 9.544, 24.767], [2.59, 9.756, 17.266], [2.936, 4.883, 13.487], [9.141, 10.475, 15.562], [1.203, 11.223, 16.986], [3.567, 11.333, 19.181], [3.886, 7.988, 19.083], [10.827, 4.462, 16.801], [5.514, 1.659, 13.09], [5.013, 9.589, 16.896], [6.262, 4.114, 18.914], [9.706, 9.979, 13.788], [10.092, 6.747, 15.958], [4.51, 5.214, 16.716], [2.2, 3.739, 12.11], [6.052, 5.954, 20.689], [1.84, 6.634, 13.074], [8.819, 7.544, 17.195], [1.981, 2.51, 17.283], [7.258, 6.216, 17.211], [4.182, 3.521, 14.506], [6.717, 7.866, 19.188], [9.25, 8.773, 18.756], [1.843, 7.676, 15.619]]}, "run_times": ["melt and quench of 2 cells with the learned potential PET-MAD, 64 runs (166 atoms): 2,729 to 7,114 s each on 4 vCPUs (AMD EPYC, Intel Xeon).", "r²SCAN relaxation, 127 runs (166 atoms): 375 to 3,554 s each on 16 vCPUs (AMD EPYC, Intel Xeon).", "HSE06 single point, 3 runs (166 atoms): 745 to 1,917 s each on 16 vCPUs (AMD EPYC, Intel Xeon)."]}